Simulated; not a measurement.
{"formula": "BiVO4", "space_group": "I4_1/a", "property": "phonon spectrum", "method": {"name": "harmonic phonons by finite displacements in r²SCAN", "program": "The DFT code for the forces and phonopy 4.13 for the interpolation, with our own scripts for the force constants and sums", "known_error": "In our tests of r²SCAN on insulators without moments, the highest optical frequency at Γ, without any longitudinal shift, was typically 1.3% from the measured one (91 crystals) and the entropy at 298 K 1.2% (62), with nine in ten within about 6 and 4%, but one soft polar mode was 30% too low."}, "notes": ["The force constants are from frozen waves at 10 distinct wavevectors, on a superlattice that is at least 14 Å across.", "The LO–TO splitting is from Born charges and ε∞ found by perturbation theory with r²SCAN.", "The optical frequencies at Γ are without the shift of the longitudinal modes.", "The sums over the modes are given whether or not the crystal survives to each temperature, and leave out anharmonicity and thermal expansion.", "An instability between the calculated wavevectors could be missed, as could a weak one to a uniform strain.", "The Debye temperature is that of a Debye spectrum with the same mean frequency, and can lie far from the usual one, which rests on the sound waves.", "The dispersion's lines are in the reciprocal axes of the conventional cell, and run from Γ up to the wave that doubles the primitive cell. At ζ = 0 the longitudinal modes have their shift for that direction.", "Wavevectors q are in the reciprocal axes of the conventional cell.", "The vibrations are calculated without spin–orbit coupling, which can shift them with such heavy atoms.", "The remaining notes are on the crystal's structure and ground state.", "With spin–orbit coupling a gap in r²SCAN is usually too narrow, so it needn't be nearer the real one than the gap without."], "structure": {"origin_choice": 2, "cell": {"a": 5.121, "c": 11.621}, "sites": [["Bi", "4a", 0, 0.25, 0.125], ["V", "4b", 0, 0.25, 0.625], ["O", "16f", 0.1391, 0.0011, 0.7037]], "relaxed_in": "r²SCAN", "starting_structure": "a calculated one from the Materials Project"}, "values": {"has_imaginary_modes": false, "highest_frequency_cm-1": 887, "optical_frequencies_at_gamma_cm-1": [55, 55, 61, 63, 100, 100, 129, 138, 138, 142, 142, 223, 265, 265, 274, 275, 340, 340, 344, 352, 386, 393, 393, 422, 453, 704, 704, 707, 707, 715, 742, 814, 825], "highest_longitudinal_frequency_at_gamma_cm-1": 887, "frequencies_at_zone_boundary_cm-1": {"q = (0, 0, 1)": [42, 42, 58, 58, 102, 102, 119, 119, 140, 140, 165, 165, 174, 174, 222, 222, 232, 232, 318, 318, 342, 342, 383, 383, 412, 412, 420, 420, 694, 694, 717, 717, 795, 795, 827, 827], "q = (1/2, 0, 1/2)": [42, 55, 56, 76, 101, 110, 121, 127, 128, 155, 170, 185, 204, 207, 231, 237, 262, 281, 287, 308, 323, 326, 358, 363, 392, 401, 415, 431, 690, 702, 709, 737, 774, 816, 821, 870], "q = (1/2, 1/2, 0)": [44, 44, 71, 71, 90, 90, 121, 121, 160, 160, 174, 174, 190, 190, 210, 210, 240, 240, 293, 293, 341, 341, 386, 386, 395, 395, 427, 427, 709, 709, 721, 721, 793, 793, 818, 818]}, "dispersion_cm-1": {"(ζ, 0, 0)": {"ζ = 0": [0, 0, 0, 55, 55, 61, 63, 100, 129, 138, 138, 139, 142, 223, 242, 265, 265, 274, 275, 340, 344, 352, 356, 386, 393, 393, 422, 453, 704, 707, 707, 715, 742, 814, 825, 887], "ζ = 1/2": [40, 53, 63, 75, 93, 115, 122, 127, 138, 143, 183, 187, 188, 200, 234, 241, 262, 272, 308, 314, 316, 324, 349, 372, 394, 400, 413, 425, 686, 703, 730, 732, 761, 816, 822, 871], "ζ = 1": [42, 42, 58, 58, 102, 102, 119, 119, 140, 140, 165, 165, 174, 174, 222, 222, 232, 232, 318, 318, 342, 342, 383, 383, 412, 412, 420, 420, 694, 694, 717, 717, 795, 795, 827, 827]}, "(ζ, ζ, 0)": {"ζ = 0": [0, 0, 0, 55, 55, 61, 63, 100, 129, 138, 138, 139, 142, 223, 242, 265, 265, 274, 275, 340, 344, 352, 356, 386, 393, 393, 422, 453, 704, 707, 707, 715, 742, 814, 825, 887], "ζ = 1/4": [33, 43, 71, 77, 80, 97, 99, 124, 135, 148, 158, 183, 186, 230, 232, 235, 241, 258, 289, 316, 323, 345, 354, 380, 392, 395, 413, 450, 695, 706, 713, 740, 741, 818, 818, 871], "ζ = 1/2": [44, 44, 71, 71, 90, 90, 121, 121, 160, 160, 174, 174, 190, 190, 210, 210, 240, 240, 293, 293, 341, 341, 386, 386, 395, 395, 427, 427, 709, 709, 721, 721, 793, 793, 818, 818]}, "(0, 0, ζ)": {"ζ = 0": [0, 0, 0, 55, 55, 61, 100, 100, 129, 138, 138, 142, 142, 185, 223, 265, 265, 274, 302, 340, 340, 344, 352, 386, 393, 393, 438, 453, 704, 704, 707, 707, 742, 814, 825, 843], "ζ = 1/2": [31, 31, 57, 57, 68, 90, 111, 111, 131, 131, 147, 160, 160, 174, 225, 247, 247, 256, 316, 328, 328, 358, 358, 380, 404, 404, 431, 440, 698, 698, 713, 713, 761, 818, 818, 838], "ζ = 1": [42, 42, 58, 58, 102, 102, 119, 119, 140, 140, 165, 165, 174, 174, 222, 222, 232, 232, 318, 318, 342, 342, 383, 383, 412, 412, 420, 420, 694, 694, 717, 717, 795, 795, 827, 827]}}, "density_of_states": {"bin_width_cm-1": 50, "percent_of_modes": [5, 10, 12, 10, 10, 6, 8, 10, 8, 0, 0, 0, 0, 3, 9, 2, 7, 1]}, "mean_frequency_cm-1": 344, "mean_frequency_by_element_cm-1": {"Bi": 79, "V": 398, "O": 397}, "debye_temperature_of_the_mean_frequency_K": 660, "widest_gap_cm-1": 230, "branch_groups": [{"branches": 28, "range_cm-1": [0, 453], "kinetic_energy_percent": {"O": 65, "Bi": 21, "V": 14}}, {"branches": 8, "range_cm-1": [683, 887], "kinetic_energy_percent": {"O": 72, "V": 27}}], "zero_point_energy_meV_per_atom": 64.0, "vibrational_free_energy_meV_per_atom": {"50 K": 64, "100 K": 61, "200 K": 48, "298 K": 28, "600 K": -71, "1000 K": -258}, "vibrational_entropy_J_per_K_mol_atoms": {"50 K": 2.7, "100 K": 7.6, "200 K": 16.5, "298 K": 23.5, "600 K": 38.4, "1000 K": 50.6}, "isochoric_heat_capacity_J_per_K_mol_atoms": {"50 K": 4.6, "100 K": 9.7, "200 K": 15.9, "298 K": 19.2, "600 K": 23.0, "1000 K": 24.2}, "isochoric_specific_heat_at_298_K_J_per_g_K": 0.356, "mean_on_site_force_constant_N_per_m": {"Bi": 120, "V": 697, "O": 199}, "rms_displacement_along_one_axis_at_298_K_Å": {"Bi": 0.102, "V": 0.072, "O": 0.099}, "rms_displacement_along_one_axis_at_0_K_Å": {"Bi": 0.036, "V": 0.038, "O": 0.062}, "rms_displacement_by_axis_at_298_K_Å": {"Bi": {"c": 0.111, "perpendicular to c": 0.096}, "V": {"c": 0.082, "perpendicular to c": 0.066}, "O": {"c": 0.1, "perpendicular to c": 0.099}}}, "measured": ["The measured highest Raman-active phonon that isn't an LO mode is 831 cm⁻¹, at room temperature, by Raman scattering, on single crystals and a powder, for the crystal whose published structure has space group C2/c (Pellicer-Porres et al., Physical Review B, 2018).", "A measured frequency includes anharmonicity, which a harmonic one leaves out, and a mode that the measurement doesn't see can lie higher.", "Measured on BiVO4 (monoclinic fergusonite-type (scheelite-derived), C2/c): highest zone-centre phonon 830 cm⁻¹ (single crystal, 300 K, Raman spectroscopy).", "Measured on BiVO4 (monoclinic, C2/c): highest zone-centre phonon 825 cm⁻¹ (powder, Raman spectroscopy)."], "ground_state": {"method": "r²SCAN", "program": "dft", "energy_above_hull_meV_per_atom": 0, "magnetic_order": "none"}, "notes_on_the_results": {"notes": ["The zone's boundary is listed only where a wave doubles the cell. The softest mode there has 89% of its kinetic energy on Bi, and moves the atoms mostly perpendicular to c. Bi moves furthest.", "The remaining notes are on the crystal's structure and ground state.", "The crystal's relaxation began in space group C2/c with 12 atoms in the primitive cell, and ended within 0.03 Å of the higher symmetry of space group I4_1/a.", "Without spin–orbit coupling, a wide gap in r²SCAN of an oxide of Bi is typically within about 10% of the measured edge of absorption."]}, "run_times": {"this_property": ["r²SCAN single point (12 atoms, 256 k-points): 25 s on 4 vCPUs (Intel Xeon).", "r²SCAN single point, 100 runs: from 8 s (12 atoms, 256 k-points) to 3.3 min (48 atoms, 64 k-points) on 16 vCPUs, summing to 2.2 h.", "r²SCAN DFPT permittivity and Born charges with their ground state (12 atoms, 96 k-points, further k-points of its own for the field's response): 16 s on 16 vCPUs (AMD EPYC).", "phonopy, phonon spectrum and thermal properties from given force constants (12 atoms): 6 s on 4 vCPUs (AMD EPYC).", "phonopy, phonon density of states from given force constants (12 atoms): 8 s on 4 vCPUs (Intel Xeon).", "phonopy, phonon dispersion from given force constants (12 atoms): 2 s on 4 vCPUs (AMD EPYC).", "Together these used 35 vCPU-hours."]}}